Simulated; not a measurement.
{"formula": "ScRh3In2", "space_group": "Cmmm", "property": "orbital make-up of the electronic states", "method": {"name": "r²SCAN, with Löwdin's projections of the states", "program": "our DFT code", "known_error": "In our tests on 61 crystals, our DFT code and VASP agreed within 0.05 eV on a centre and 1 point on a share nine times in ten, but another choice of orbitals often changes a share by 10 to 60% of itself, and typically moves a centre by 0.1 eV, or by 0.3 for an early metal's d and 0.7 for a metal's p."}, "notes": ["Our DFT code projects the states on free atoms' orbitals, made orthogonal by Löwdin's method, and our own script averages over energy, so counts and shares are approximate.", "A shell's centre is the mean energy of the middle 80% of its filled states, over all its element's atoms, and its marks are the means around their 10% and 90% points. Its count includes its share of the bonds, so a formally empty shell has one too.", "Energies are from the Fermi level, and states are counted down to −12 eV, or −17 for Sc 3d, In 5s and In 5p. A shell may have gaps between its marks, so its centre is a mean and needn't be a level. Weight in a distant band can pull a mark far out, and the centre too.", "Densities of states are of both spins, and are converged to about 5%, except beside narrow peaks and in dips. Those at the Fermi level are averaged over about 0.1 eV, so beside a steep edge they take in its tail.", "The rest of the states lies in shells that aren't named, such as most elements' outer s, or in no orbital, as between the atoms. Most metals' empty p shells aren't projected on, so their neighbours' counts and shares take in part of that weight.", "The d shell of Sc is wide enough to take in part of the neighbours' states, so its weight in the filled states and at the Fermi level can be too high.", "These states are calculated without spin–orbit coupling, which would split In 5p."], "caution": "The crystal's structure or ground state is in some doubt; see the notes after the results.", "values": {"filled_shells": {"Sc 3d": {"electrons_per_atom": 1.7, "centre_eV": -2.74, "lower_mark_eV": -4.9, "upper_mark_eV": -0.9}, "Rh 4d": {"electrons_per_atom": 8.5, "centre_eV": -2.51, "lower_mark_eV": -4.1, "upper_mark_eV": -1.2}, "In 5s": {"electrons_per_atom": 1.0, "centre_eV": -6.79, "lower_mark_eV": -8.7, "upper_mark_eV": -3.6}, "In 5p": {"electrons_per_atom": 2.1, "centre_eV": -3.7, "lower_mark_eV": -7.0, "upper_mark_eV": -1.1}}, "states_at_the_fermi_level_per_eV_per_atom": 0.29, "mean_states_per_eV_per_atom_in_ranges_from_the_fermi_level": {"−1.5 to 0 eV": 0.61, "−0.3 to 0 eV": 0.35, "0 to 0.3 eV": 0.27, "0 to 1.5 eV": 0.4}, "shares_at_the_fermi_level_percent": {"Rh 4d": 55, "In 5p": 20, "Sc 3d": 13, "In 5s": 2, "the rest": 10}, "states_at_the_fermi_level_per_eV_per_atom_of_its_element": {"Sc 3d": 0.23, "Rh 4d": 0.32, "In 5s": 0.021, "In 5p": 0.17}}, "structure": {"cell": {"a": 4.414, "b": 13.321, "c": 3.343}, "sites": [["Sc", "2a", 0, 0, 0], ["Rh", "2c", 0.5, 0, 0.5], ["Rh", "4j", 0, 0.1659, 0.5], ["In", "4i", 0, 0.3351, 0]], "relaxed_in": "r²SCAN", "starting_structure": "a calculated one from the Alexandria database"}, "ground_state": {"method": "r²SCAN", "program": "our DFT code", "energy_above_hull_meV_per_atom": 12, "magnetic_order": "none"}, "notes_on_the_results": {"notes": ["Within 1.5 eV of the Fermi level the density of states, per eV and atom and averaged over about 0.1 eV, is highest (1.62) at the lower end of that range. Within 1.5 eV of the Fermi level it is lowest (0.24) at +0.35 eV.", "The remaining notes are on the crystal's structure and ground state.", "Another structure of this formula, one from Alexandria in space group P-3m1, lies 7 meV per atom below the crystal."]}, "run_times": {"this_property": ["Our DFT code, r²SCAN single point with density of states (6 atoms, 891 k-points, 5,120-point k-mesh for the density of states): 25 s on 16 vCPUs (AMD EPYC)."]}}